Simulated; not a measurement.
{"formula": "PaOS", "space_group": "P4/nmm", "property": "relaxed structure and formation energy", "method": {"name": "r²SCAN", "program": "dft", "known_error": "On compounds of Pa to Cm in our tests, with or without rVV10, it missed over 50 measured formation enthalpies by 0.07 to 0.08 eV per atom and 147 volumes by 2.2% on average. Its competing phases and elements may have used any of our builds. Put on one zero, their energies agreed within 0.13 meV per atom in nine of ten, but about one magnetic run in fifty ended in another state."}, "notes": ["A learned potential took the relaxation's first steps, and DFT finished it. No distortion of lower symmetry was looked for, except any that an order of spins or orbitals brings, so the crystal may be unstable against one.", "The values with spin–orbit coupling rest on a further run, with no atom moved and the spins started along c. All the others leave it out. With Pa to Cm we haven't tested the coupling's effect on the formation energy against measurement, and it can differ much between functionals and between programs.", "The hull is built from a list of measured and predicted phases of these elements, in the same method. Most of those were relaxed by a learned potential and then loosely by DFT, which in a few left the potential's cell as it was.", "In our tests the cohesive energies of Th to Cm missed by up to 1 eV per atom.", "Our list of phases has no other structure of this formula, so none was compared.", "Few compounds of Pa have been made, so a missing competing phase is likelier than usual.", "A partly filled 5f shell has several states in r²SCAN, and a calculation can end in one that is up to 0.1 eV per atom above the lowest, with another gap and another ranking of the magnetic orders.", "The moments on protactinium are the spins alone, without the orbital moment, which opposes the spin and is usually as large or larger. The real moments on protactinium, and their order, may be quite different, or they may vanish.", "Protactinium has no stable isotope, so this crystal is radioactive.", "Its gap is called direct or indirect in the zone of the magnetic cell, which is twice as large as the crystal's primitive cell and folds its bands. r²SCAN puts the filled 5f levels of protactinium too high and the empty ones too low, so the real gap may be much wider than r²SCAN's.", "Its two gaps alone don't show whether spin–orbit coupling has inverted the bands.", "With spin–orbit coupling a gap in r²SCAN is usually too narrow, unless the bands are inverted, so it needn't be nearer the real one than the gap without.", "r²SCAN can choose the wrong magnetic order, or give one to a crystal that really has none."], "structure": {"origin_choice": 2, "cell": {"a": 3.815, "c": 6.809}, "sites": [["Pa", "2c", 0.25, 0.25, 0.2047], ["O", "2a", 0.75, 0.25, 0], ["S", "2c", 0.25, 0.25, 0.6384]], "relaxed_in": "r²SCAN", "before_relaxation": {"source": "a calculated one from the Alexandria database", "space_group": "P4/nmm", "origin_choice": 2, "cell": {"a": 3.817, "c": 6.768}, "sites": [["Pa", "2c", 0.25, 0.25, 0.2054], ["O", "2a", 0.75, 0.25, 0], ["S", "2c", 0.25, 0.25, 0.6377]]}}, "values": {"formation_energy_eV_per_atom": -2.963, "energy_above_hull_meV_per_atom": 0, "cohesive_energy_eV_per_atom": 7.02, "band_gap_eV": 0.3, "gap_is_direct": false, "least_direct_gap_eV": 0.33, "density_g_per_cm3": 9.35, "volume_Å3_per_atom": 16.51, "magnetic_order": "antiferromagnetic", "kind_of_order_is_decided_in_this_method": true, "net_moment_μB_per_formula_unit": 0.0, "formation_energy_with_spin_orbit_eV_per_atom": -2.974, "band_gap_with_spin_orbit_eV": 0.09, "dimensions_of_bonding": 3, "is_polar": false, "nearest_neighbours_Å": {"Pa–O": 2.36, "Pa–S": 2.9}, "neighbours": {"Pa": "4 O at 2.36 Å and 5 S (4 at 2.90 and 1 at 2.95 Å) [1 more S at 3.86 Å]", "O": "4 Pa at 2.36 Å", "S": "5 Pa (4 at 2.90 and 1 at 2.95 Å)"}, "shortest_distances_of_other_pairs_Å": {"Pa–Pa": 3.81}, "lowest_mixture_of_other_formulas": [{"formula": "PaO2", "space_group": "Fm-3m", "share_of_atoms": 0.5, "formation_energy_eV_per_atom": -3.833, "structure_is_from": "the Materials Project"}, {"formula": "PaS2", "space_group": "P-62m", "share_of_atoms": 0.5, "formation_energy_eV_per_atom": -1.915, "structure_is_by_analogy": true}], "energy_above_that_mixture_meV_per_atom": -88}, "measured": ["Measured: density 9.44 g/cm³ (X-ray)."], "notes_on_the_results": {"notes": ["Through its 4 O and 5 S, Pa shares faces with 4 Pa, edges with 8 Pa, and corners with 4 Pa.", "The formation energy is relative to tetragonal Pa, O₂ molecules and orthorhombic S₈.", "The relaxed crystal is itself among the listed phases, one built by analogy with a form of UOS.", "In its magnetic order, a distortion strains the crystal by up to 0.7% and shifts atoms by up to 0.05 Å, which is averaged out in the structure that is given. Before that averaging, Pa has 4 O (1 at 2.34, 1 at 2.35 and 2 at 2.38 Å)."]}, "run_times": {"relaxation_and_ground_state": ["The learned potential PET-MAD, first guess at the structure, which DFT may not use (6 atoms): 9 s on 4 vCPUs (Intel Xeon).", "r²SCAN single point, 10 runs (spin-polarised): from 19 s (6 atoms, 512 k-points, light settings) to 71 s (6 atoms, 400 k-points, light settings) on 4 vCPUs (Intel Xeon), summing to 6.3 min.", "r²SCAN relaxation (6 atoms, 384 k-points, spin-polarised, 7 steps): 21 s on 16 vCPUs (AMD EPYC).", "r²SCAN single point, 7 runs (light settings): from 9 s (6 atoms, 400 k-points) to 37 s (12 atoms, 200 k-points, spin-polarised) on 4 vCPUs (Intel Xeon), summing to 2.6 min.", "r²SCAN single point, 9 runs (spin-polarised): from 7 s to 27 s (both of those: 12 atoms, 216 k-points, light settings) on 16 vCPUs, summing to 2.5 min.", "r²SCAN relaxation, 6 runs (spin-polarised): from 22 s (12 atoms, 120 k-points, 7 steps) to 54 s (24 atoms, 56 k-points, 7 steps) on 16 vCPUs, summing to 3.3 min.", "r²SCAN single point with band energies, 3 runs (12 atoms, 192 k-points, spin-polarised): from 10 s (bands at 30 k-points) to 35 s (bands at 185 k-points) on 16 vCPUs, summing to 65 s.", "r²SCAN single point with band energies (12 atoms, 60 k-points, bands at 17 k-points, spin-polarised): 16 s on 4 vCPUs (Intel Xeon).", "r²SCAN+SOC single point with band energies, 2 runs (12 atoms, 60 k-points): 14 s (with a search for the band edges over many further k-points) and 45 s (bands at 17 k-points) on 16 vCPUs.", "Together these used 2.8 vCPU-hours."]}}